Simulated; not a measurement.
{"formula": "BaZnBi2", "space_group": "I4/mmm", "property": "vacancy", "of": {"defect": "Ba vacancy", "charge": 0}, "method": {"name": "r²SCAN+rVV10 supercell, relaxed in a fixed cell", "program": "dft", "known_error": "In 25 pure metals the vacancy's energy was 0.3 eV from the measured one on average and up to 1.1 eV off; no alloy or metallic compound was checked, and of magnetic compounds only two oxides, whose O vacancies were 0.3 and 0.9 eV too high."}, "notes": ["It is in a supercell of 48 atoms that repeats every 10.3 Å.", "Its cell was run without spin, so no moment was looked for.", "In the compound the chemical potential of Ba is at most its element's, and wherever it is lower, the vacancy costs less by as much.", "The values leave out spin–orbit coupling."], "values": {"formation_energy_with_its_atom_put_in_its_element_eV": 3.76, "the_same_with_no_atom_moved_eV": 4.02, "element_as": "bcc Ba (space group Im-3m)", "change_of_net_moment_muB": null}, "structure": {"cell": {"a": 4.608, "c": 23.812}, "sites": [["Ba", "4e", 0, 0, 0.1196], ["Zn", "4d", 0, 0.5, 0.25], ["Bi", "4c", 0, 0.5, 0], ["Bi", "4e", 0, 0, 0.3197]], "relaxed_in": "r²SCAN+rVV10", "starting_structure": "a calculated one from the Materials Project"}, "ground_state": {"method": "r²SCAN+rVV10", "program": "dft", "energy_above_hull_meV_per_atom": 1, "magnetic_order": "none"}, "notes_on_the_results": {"notes": ["Relaxing moves the nearest atoms: 8 Bi by 0.11 Å inwards on average; 4 Zn by 0.05 Å inwards on average.", "The vacancy is set against the supercell relaxed without it, which lies 0.15 eV under the undistorted crystal. A learned potential (PET-OMat) gave DFT its first guess. It finds the crystal itself ready to distort, as DFT does, so it didn't look for other minima, and one may be lower."]}, "run_times": {"this_property": ["The learned potential PET-OMat, relaxations of a supercell with a vacancy (47 atoms, 1 defect position): 30 s on 16 vCPUs (AMD EPYC).", "r²SCAN+rVV10 relaxation in a fixed cell, 2 runs (12 k-points, 6 steps): 63 s (48 atoms) and 72 s (47 atoms) on 16 vCPUs (AMD EPYC).", "r²SCAN+rVV10 single point, 4 runs: from 19 s (8 atoms, 720 k-points) to 4.6 min (47 atoms, 120 k-points) on 16 vCPUs (AMD EPYC), summing to 10 min.", "r²SCAN+rVV10 single point (8 atoms, 72 k-points): 10 s on 4 vCPUs (AMD EPYC).", "Together these used 3.4 vCPU-hours.", "Its runs, timed or not, include those on the perfect crystal, but not any shared ones behind its element's energy."]}}